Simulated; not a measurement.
{"material": "amorphous Al₃₁Hf₂₈Ta₂₄Y₁₇ oxide", "family": "amorphous high-κ oxides", "design": {"base": "Hf", "second": "Y", "second_percent": 17, "third": "Ta", "third_percent": 24, "fourth": "Al", "fourth_percent": 31, "nitrogen": 0}, "nominal_atomic_percent": {"Al": 10.76, "Hf": 9.72, "O": 65.28, "Ta": 8.33, "Y": 5.9}, "method": "One cell of this glass, which learned potentials quenched from the melt and DFT then relaxed. One cell's values scatter about the glass's. Springs kept the hot anions from pairing. So fast a quench leaves more disorder than a real glass has, and the composition may really crystallise or unmix. VASP then calculated the cells in r²SCAN+rVV10 at one k-point, without spin. A cell counts as relaxed if no force is over 0.15 eV/Å. A learned potential proposes how the ions follow a strain or a field, and directions in which it slides are pinned. That can leave one cell's modulus a fifth too high. The moduli are Voigt's averages, an upper bound. Neighbours are counted within 1.32 times the cation's usual distance to its three nearest anions, and their means are over the cations. The mean bond length averages each kind of bond's median. The formation energy is from the elements' crystals and molecules, whose runs had their own cutoff and k-meshes, with no correction. The electrons' responses are plain r²SCAN's. The spectrum is of independent electrons on a finer mesh, with the empty bands raised by HSE06's shift. Tauc's line is fitted where α is 30,000 to 200,000 per cm, and no gap is given where it ends well below the cells' lowest transitions. The index is at 633 nm, from ε∞ in a finite field, with that spectrum's dispersion.", "check_against_measurements": {"summary": "Against measurements on dense films and bulk glasses of oxides and oxynitrides, this method's mean error, and its root-mean-square error in a change, were: density 1% low and 5% (45 cases); Young's modulus 18% low and 21% (29 cases); index 1% high and 3% (34 cases); dielectric constant κ 3% low and 37% (76 cases); Tauc gap 13% low and 23% (31 cases, and 1 with no value). Over amorphous materials of all sorts, they were 1% high and 2% for 50 bond lengths, and 1% high and 13% for 53 coordination numbers. No formation energy or thermal conductivity was compared.", "properties": {"density": {"bar": "met", "least_change_taken_as_resolved": "12%"}, "Young's modulus": {"bar": "missed, with an error in a change of 21% (23% among films), against a bar of 11% and 64% for predicting no change", "least_change_taken_as_resolved": "26%"}, "refractive index": {"bar": "missed, with an error in a change of 4.1% among films, against a bar of 3.5% and 19% for predicting no change", "least_change_taken_as_resolved": "7%"}, "dielectric constant κ": {"bar": "missed, with an error in a change of 37% (45% among films), against a bar of 15% and 90% for predicting no change", "least_change_taken_as_resolved": "57%"}, "Tauc gap": {"bar": "missed, with an error in a change of 23%, against a bar of 9% and 39% for predicting no change", "least_change_taken_as_resolved": "26%"}, "mean bond length": {"bar": "missed, with an error in a change of 2.7% among films, against a bar of 2% and 22% for predicting no change", "least_change_taken_as_resolved": "4%"}, "mean coordination number": {"bar": "missed, with an error in a change of 13% (15% among films), against a bar of 10% and 69% for predicting no change", "least_change_taken_as_resolved": "17%"}}}, "atoms_in_the_cell": {"Al": 11, "Hf": 9, "O": 66, "Ta": 9, "Y": 6}, "density_g_per_cm3": 6.885, "youngs_modulus_gpa": 126.438, "mean_coordination": 5.714, "mean_bond_length_angstrom": 2.037, "formation_energy_ev_per_atom": -3.425, "static_dielectric_constant": 15.792, "refractive_index": 1.986, "tauc_gap_ev": 5.117, "bulk_modulus_gpa": 113.573, "shear_modulus_gpa": 48.095, "electronic_dielectric_constant": 3.829, "hse06_gap_between_levels_at_gamma_ev": 5.056, "failures": [], "structure_from_the_learned_potential": {"cubic_cell_side_angstrom": 10.763, "positions_angstrom": {"Al": [[4.399, 9.541, 10.007], [6.044, 3.217, 4.305], [1.669, 0.532, 3.556], [3.654, 10.644, 5.667], [2.658, 2.474, 0.815], [8.743, 1.423, 7.802], [5.188, 2.045, 9.735], [1.116, 3.651, 3.259], [5.633, 10.609, 7.818], [9.911, 5.071, 9.71], [4.39, 6.258, 10.053]], "Hf": [[9.526, 10.59, 1.853], [0.475, 1.687, 6.137], [0.134, 1.724, 10.0], [2.387, 6.498, 4.163], [7.77, 10.058, 9.981], [2.085, 9.833, 1.136], [6.608, 4.673, 8.749], [5.04, 4.982, 1.934], [1.509, 5.582, 7.848]], "O": [[2.332, 3.842, 7.316], [0.999, 2.072, 4.064], [7.243, 8.235, 9.459], [10.187, 4.126, 3.064], [1.972, 2.205, 10.022], [9.653, 3.393, 10.226], [2.626, 9.769, 9.89], [0.906, 10.327, 7.835], [3.379, 0.184, 3.977], [6.09, 6.863, 1.815], [6.815, 2.773, 10.002], [5.223, 7.156, 5.969], [6.415, 4.948, 3.641], [1.791, 3.802, 1.606], [8.449, 6.639, 2.806], [8.838, 10.024, 3.58], [1.075, 7.75, 7.963], [5.345, 10.62, 6.072], [8.838, 1.011, 9.595], [2.076, 4.637, 4.32], [9.947, 1.727, 1.245], [4.225, 9.993, 1.098], [7.57, 0.77, 1.121], [2.375, 1.024, 1.846], [7.509, 5.598, 7.116], [8.014, 3.12, 7.638], [9.61, 8.993, 9.097], [4.683, 7.924, 10.703], [2.763, 1.345, 6.373], [4.233, 6.51, 3.283], [4.615, 1.268, 8.203], [10.568, 3.58, 5.959], [1.236, 7.902, 0.156], [5.391, 6.337, 8.465], [0.617, 10.12, 2.601], [3.037, 9.054, 6.291], [7.438, 10.739, 7.734], [0.322, 10.49, 0.007], [5.639, 5.118, 10.727], [9.118, 5.839, 5.06], [7.641, 8.4, 5.438], [4.803, 3.23, 2.89], [8.629, 9.121, 0.843], [2.746, 8.374, 2.426], [7.95, 3.57, 4.891], [1.031, 6.331, 2.579], [9.943, 8.601, 6.365], [4.388, 2.198, 0.51], [1.028, 5.085, 9.771], [8.161, 5.525, 9.676], [7.8, 3.824, 1.766], [5.79, 10.743, 9.837], [9.292, 1.018, 6.117], [10.571, 1.964, 8.059], [0.987, 7.86, 4.758], [2.692, 6.444, 6.299], [4.735, 9.077, 8.252], [0.966, 10.594, 5.182], [5.016, 3.309, 5.785], [4.797, 3.576, 8.653], [3.332, 5.855, 0.794], [5.609, 9.096, 3.181], [6.425, 1.493, 3.988], [10.13, 5.422, 7.862], [3.065, 6.462, 8.845], [10.086, 6.04, 0.48]], "Ta": [[1.285, 6.067, 0.781], [1.015, 9.04, 6.296], [8.938, 4.382, 6.433], [3.856, 2.792, 7.114], [4.582, 8.168, 1.946], [8.543, 4.792, 3.406], [8.223, 2.483, 0.514], [0.697, 9.109, 9.288], [4.107, 7.438, 7.326]], "Y": [[9.592, 8.006, 4.239], [6.385, 7.15, 4.191], [7.474, 10.712, 5.199], [7.958, 6.997, 0.528], [4.909, 0.959, 2.483], [8.251, 7.697, 7.538]]}}, "structure_relaxed_by_dft": {"cubic_cell_side_angstrom": 10.729, "positions_angstrom": {"Al": [[4.372, 9.515, 9.981], [6.037, 3.206, 4.3], [1.66, 0.537, 3.554], [3.656, 10.597, 5.647], [2.657, 2.477, 0.818], [8.733, 1.421, 7.788], [5.162, 2.048, 9.71], [1.103, 3.65, 3.251], [5.622, 10.575, 7.807], [9.875, 5.065, 9.656], [4.379, 6.223, 10.01]], "Hf": [[9.492, 10.563, 1.855], [0.503, 1.694, 6.142], [0.147, 1.721, 9.987], [2.381, 6.511, 4.13], [7.751, 10.021, 9.952], [2.073, 9.782, 1.155], [6.577, 4.653, 8.699], [5.045, 4.942, 1.922], [1.478, 5.55, 7.786]], "O": [[2.292, 3.801, 7.278], [1.011, 2.081, 4.065], [7.191, 8.214, 9.434], [10.148, 4.088, 3.024], [1.99, 2.21, 9.98], [9.622, 3.393, 10.189], [2.601, 9.76, 9.864], [0.888, 10.302, 7.825], [3.369, 0.168, 3.959], [6.072, 6.827, 1.801], [6.794, 2.761, 9.936], [5.192, 7.125, 5.945], [6.402, 4.931, 3.632], [1.766, 3.818, 1.582], [8.421, 6.637, 2.782], [8.825, 9.999, 3.588], [1.103, 7.73, 7.95], [5.345, 10.581, 6.062], [8.82, 1.016, 9.582], [2.083, 4.644, 4.279], [9.913, 1.737, 1.252], [4.197, 9.954, 1.099], [7.534, 0.773, 1.124], [2.346, 1.035, 1.839], [7.455, 5.56, 7.046], [7.987, 3.102, 7.608], [9.564, 8.95, 9.082], [4.643, 7.891, 10.663], [2.772, 1.316, 6.358], [4.232, 6.472, 3.26], [4.601, 1.269, 8.183], [10.564, 3.594, 5.956], [1.252, 7.868, 0.164], [5.389, 6.334, 8.436], [0.614, 10.081, 2.608], [3.03, 9.018, 6.264], [7.426, 10.716, 7.73], [0.308, 10.456, 0.031], [5.642, 5.1, 10.68], [9.103, 5.81, 5.024], [7.621, 8.366, 5.433], [4.78, 3.213, 2.913], [8.593, 9.087, 0.856], [2.737, 8.324, 2.455], [7.938, 3.538, 4.85], [1.003, 6.319, 2.575], [9.91, 8.539, 6.371], [4.388, 2.22, 0.533], [1.015, 5.063, 9.714], [8.134, 5.529, 9.599], [7.737, 3.857, 1.718], [5.763, 10.715, 9.816], [9.285, 1.017, 6.108], [10.545, 1.975, 8.051], [0.981, 7.866, 4.726], [2.65, 6.429, 6.259], [4.703, 9.058, 8.23], [0.964, 10.574, 5.175], [5.034, 3.309, 5.79], [4.75, 3.582, 8.647], [3.335, 5.824, 0.783], [5.608, 9.073, 3.162], [6.427, 1.486, 3.981], [10.073, 5.446, 7.818], [3.063, 6.392, 8.785], [10.05, 6.022, 0.467]], "Ta": [[1.275, 5.999, 0.786], [1.0, 9.015, 6.286], [8.903, 4.354, 6.394], [3.844, 2.782, 7.092], [4.575, 8.122, 1.938], [8.513, 4.786, 3.366], [8.193, 2.481, 0.496], [0.694, 9.07, 9.284], [4.068, 7.42, 7.301]], "Y": [[9.566, 7.973, 4.219], [6.367, 7.13, 4.186], [7.475, 10.677, 5.199], [7.928, 6.966, 0.518], [4.916, 0.943, 2.487], [8.204, 7.633, 7.525]]}}, "run_times": ["melt and quench on the learned potential PET-MAD-S 1.6 (with VASP's single points, to correct its pressure), 6 runs (98 to 104 atoms): 5,752 to 6,627 s each on 4 vCPUs (AMD EPYC).", "r²SCAN+rVV10 relaxation in VASP, 6 runs (98 to 104 atoms): 399 to 841 s each on 16 vCPUs (AMD EPYC, Intel Xeon).", "r²SCAN response to a field in VASP, 4 runs (98 to 104 atoms): 1,575 to 1,938 s each on 16 vCPUs (AMD EPYC).", "r²SCAN+rVV10 force constants in VASP, 4 runs (98 to 104 atoms): 710 to 1,084 s each on 16 vCPUs (AMD EPYC).", "r²SCAN+rVV10 elastic constants in VASP, 5 runs (98 to 104 atoms): 1,035 to 1,291 s each on 16 vCPUs (AMD EPYC).", "HSE06 levels in VASP, 4 runs (98 to 104 atoms): 269 to 361 s each on 16 vCPUs (AMD EPYC, Intel Xeon).", "r²SCAN optical spectrum in VASP, 4 runs (98 to 104 atoms): 547 to 1,078 s each on 16 vCPUs (AMD EPYC, Intel Xeon).", "r²SCAN+rVV10 elastic constants in VASP, with no result: 1,054 s on 16 vCPUs (AMD EPYC)."]}